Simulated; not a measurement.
{"formula": "Na4TlBr5", "space_group": "Immm", "property": "spin–orbit splittings at the band edges", "method": {"name": "r²SCAN with spin–orbit coupling", "program": "dft", "known_error": "In our tests on 11 semiconductors with no atom heavier than tellurium, r²SCAN's split-off energies were typically 5% under the measured ones (in Carrier and Wei, arXiv:cond-mat/0403409), while its gaps are usually too narrow, and its spin splittings have had only one test against measurement (Sakano et al., arXiv:1205.3005)."}, "notes": ["The bands, and so the gap, were made self-consistent with spin–orbit coupling, with no atom moved.", "The crystal has an inversion, which with time reversal keeps every level twofold, so no band's spins are split.", "Coordinates of k are in the reciprocal axes of the conventional cell.", "The remaining notes are on the crystal's structure and ground state.", "Without spin–orbit coupling, the gap in r²SCAN+rVV10 of a halide of Tl or Pb is typically about 10% too narrow.", "With spin–orbit coupling a gap in r²SCAN+rVV10 is usually too narrow, so it needn't be nearer the real one than the gap without."], "structure": {"cell": {"a": 4.215, "b": 6.17, "c": 21.614}, "sites": [["Na", "4i", 0, 0, 0.2067], ["Na", "4i", 0, 0, 0.3972], ["Tl", "2a", 0, 0, 0], ["Br", "2d", 0.5, 0, 0.5], ["Br", "4j", 0.5, 0, 0.1144], ["Br", "4j", 0.5, 0, 0.302]], "relaxed_in": "r²SCAN+rVV10", "starting_structure": "a calculated one, made by putting other elements into a structure from the Materials Project or the Crystallography Open Database and relaxing it with the learned potential PET-OMat"}, "values": {"r²SCAN_gap_without_the_coupling_eV": 3.34, "r²SCAN_gap_with_the_coupling_eV": 3.04, "valence_top_at": "near k = (0.18, 0.5, 0.38)", "conduction_bottom_at": "zone-boundary point k = (0.5, 0.5, 0)", "valence_spin_splitting_meV": 0, "valence_spin_splitting_coefficient_α_eV_Å": 0, "conduction_spin_splitting_meV": 0, "conduction_spin_splitting_coefficient_α_eV_Å": 0}, "ground_state": {"method": "r²SCAN+rVV10", "program": "dft", "energy_above_hull_meV_per_atom": 32, "magnetic_order": "none"}, "notes_on_the_results": {"notes": ["Without the coupling, the conduction edge at the zone-boundary point k = (0.5, 0.5, 0) has three levels within 1.62 eV. With it, the second pair of levels there lies 1.09 eV higher than the first, and the third 1.98 eV higher. The closest fit to one threefold level has a split-off energy of 961 meV. That doesn't count as a value, since levels so far apart may be unrelated, and fit by chance.", "Without the coupling, the valence edge isn't a threefold level that lies clear of the other bands, so it gets no split-off energy."]}, "run_times": {"this_property": ["r²SCAN single point, 2 runs (10 atoms): 6 s (36 k-points) and 13 s (200 k-points) on 4 vCPUs (Intel Xeon).", "r²SCAN single point with band energies, 2 runs (10 atoms, 36 k-points): 21 s (bands at 51 k-points) and 1.7 min (bands at 62 k-points) on 4 vCPUs (Intel Xeon).", "r²SCAN+SOC single point with band energies (10 atoms, 36 k-points, with a search for the band edges over many further k-points): 24 s on 16 vCPUs (Intel Xeon).", "Together these used 16 vCPU-minutes."]}}